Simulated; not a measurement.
{"formula": "CoVO4", "space_group": "C2/m", "property": "relaxed structure and formation energy", "method": {"name": "r²SCAN+U (U = 2.3 eV on Co and 1 eV on V)", "program": "dft", "known_error": "On oxides and halides with a U in our tests, it missed measured formation enthalpies by 0.03 eV per atom and volumes by 1% on average. Its competing phases and elements may have used any of our builds. Put on one zero, their energies agreed within 0.13 meV per atom in nine of ten, but about one magnetic run in fifty ended in another state."}, "notes": ["A learned potential took the relaxation's first steps, and DFT finished it. No distortion of lower symmetry was looked for, except any that an order of spins or orbitals brings, so the crystal may be unstable against one.", "The hull is built from a list of measured and predicted phases of these elements, in the same method. Most of those were relaxed by a learned potential and then loosely by DFT, which in a few left the potential's cell as it was.", "The energies of the metals with a U, and of O₂, F₂ and Cl₂, each have a shift that is fitted to measured formation enthalpies.", "A label such as O1 counts that element's sites, in the structure's order.", "The formation energy is relative to Co's fitted energy, V's fitted energy and O₂'s fitted energy.", "In a compound of low-spin Fe, Co or Ni without moments, the gap in r²SCAN+U can be too wide as well as too narrow."], "structure": {"cell": {"a": 11.616, "b": 3.671, "c": 6.273, "beta": 107.87}, "sites": [["Co", "4i", 0.2071, 0, 0.3221], ["V", "4i", 0.1023, 0, 0.7349], ["O", "4i", 0.0506, 0, 0.3465], ["O", "4i", 0.147, 0, 0.0087], ["O", "4i", 0.2604, 0, 0.6405], ["O", "4i", 0.3673, 0, 0.3121]], "relaxed_in": "r²SCAN+U (U = 2.3 eV on Co and 1 eV on V)", "before_relaxation": {"source": "a calculated one from the Alexandria database", "space_group": "C2/m", "cell": {"a": 11.806, "b": 3.719, "c": 6.332, "beta": 107.9}, "sites": [["Co", "4i", 0.2061, 0, 0.3211], ["V", "4i", 0.1023, 0, 0.7316], ["O", "4i", 0.0526, 0, 0.3532], ["O", "4i", 0.1449, 0, 0.0097], ["O", "4i", 0.2599, 0, 0.6403], ["O", "4i", 0.3657, 0, 0.31]]}}, "values": {"formation_energy_eV_per_atom": -1.81, "energy_above_hull_meV_per_atom": 38, "band_gap_eV": 2.13, "gap_is_direct": false, "least_direct_gap_eV": 2.17, "density_g_per_cm3": 4.54, "volume_Å3_per_atom": 10.61, "magnetic_order": "none", "dimensions_of_bonding": 3, "is_polar": false, "nearest_neighbours_Å": {"V–O": 1.63, "Co–O": 1.87}, "neighbours": {"Co": "6 O (4 at 1.87, 1 at 1.88 and 1 at 1.90 Å) [CoO₆ octahedron, angles 81 to 99°]", "V": "6 O (2 at 1.63 to 1.69 and 4 at 1.91 to 2.32 Å, the nearest two 106° apart) [VO₆ octahedron, uneven bonds, angles 71 to 106°]", "O1": "2 V at 1.69 and 2.32 Å and 1 Co at 1.87 Å", "O2": "1 V at 1.63 Å and 1 Co at 1.87 Å (V–O–Co 177°)", "O3": "3 Co (2 at 1.87 and 1 at 1.90 Å) and 1 V at 2.10 Å", "O4": "1 Co at 1.88 Å and 2 V at 1.91 Å"}, "shortest_distances_of_other_pairs_Å": {"Co–Co": 2.83, "Co–V": 2.98, "V–V": 3.17}, "lowest_mixture_of_other_formulas": [{"formula": "CoV2O6", "space_group": "C2/m", "share_of_atoms": 0.75, "formation_energy_eV_per_atom": -2.125, "structure_is_from": "the Materials Project"}, {"formula": "Co3O4", "space_group": "Fd-3m", "share_of_atoms": 0.194, "formation_energy_eV_per_atom": -1.309, "structure_is_from": "the Materials Project"}, {"formula": "O2", "share_of_atoms": 0.056}], "energy_above_that_mixture_meV_per_atom": 38}, "notes_on_the_results": {"notes": ["Through its 6 O, Co shares edges with 2 Co and 3 V, and corners with 2 Co (Co–O–Co 157°) and 2 V. Through its 6 O, V shares edges with 3 Co and 1 V, and corners with 2 Co and 2 V (V–O–V 148°).", "The CoV₂O₆ in the mixture lies 2 meV per atom below a measured form, which is in space group P-1 (COD 2002873).", "Another structure of this formula, one from the Materials Project in space group Cmcm, is level with the crystal, and has nearly the same volume.", "This is the lowest state found from six collinear starts. With the two compared states relaxed and with the full k-points, this state lies 362 meV per Co below parallel spins. Of the final runs with clear moments, the lowest is antiferromagnetic, with moments of up to 2.9 μB, and lies 123 meV per Co above the ground state.", "Occupations of the d shells' natural orbitals, out of 1 for each spin, with U = 2.3 eV on Co and 1 eV on V: Co, 0.99 × 2, 0.98, 0.34, 0.32 in both spins; V, 0.35, 0.34, 0.32 × 2, 0.27 in both spins.", "A run that starts from free atoms' orbitals, with high parallel spins, ends instead in another insulating state with moments of 3.0 μB. That lies 148 meV per atom above the lowest state that a search of the orbitals finds, with both on a starting guess that a learned potential had relaxed and DFT hadn't.", "The band gap is indirect, from a point near k = (0.44, 0.39, 0.19) to the zone-boundary point k = (0, 0, 0.5). The least direct gap lies at a point near k = (0.55, 0.38, 0.22). Here k is in the reciprocal axes of the conventional cell."]}, "run_times": {"relaxation_and_ground_state": ["The learned potential PET-OMat, first guess at the structure, which DFT may not use (12 atoms): 10 s on 4 vCPUs (Intel Xeon).", "r²SCAN+U single point, 8 runs (12 atoms): from 6 s (60 k-points, light settings) to 33 s (135 k-points, spin-polarised, light settings) on 4 vCPUs, summing to 2.6 min.", "r²SCAN+U single point, 4 runs (spin-polarised): from 13 s to 16 s (both of those: 24 atoms, 64 k-points, light settings) on 16 vCPUs (AMD EPYC), summing to 58 s.", "r²SCAN+U search for the lowest filling of the orbitals, 2 runs (12 atoms, spin-polarised, light settings): 3.6 min (16 k-points) and 5.8 min (30 k-points) on 4 vCPUs (AMD EPYC).", "r²SCAN+U relaxation (12 atoms, 72 k-points, 8 steps): 13 s on 4 vCPUs (AMD EPYC).", "r²SCAN+U relaxation, 4 runs (spin-polarised): from 20 s (12 atoms, 135 k-points, 10 steps) to 2.4 min (24 atoms, 144 k-points, 18 steps) on 16 vCPUs (AMD EPYC), summing to 4.2 min.", "r²SCAN+U single point (24 atoms, 144 k-points, spin-polarised): 1.7 min on 16 vCPUs (AMD EPYC).", "r²SCAN+U single point with band energies, 2 runs (12 atoms, 288 k-points): 8 s (bands at 142 k-points) and 9 s (bands at 79 k-points) on 16 vCPUs (AMD EPYC).", "r²SCAN+U single point with band energies (12 atoms, 288 k-points, bands at 15 k-points): 15 s on 4 vCPUs (AMD EPYC).", "Together these used 2.7 vCPU-hours."]}}